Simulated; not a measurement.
{"property": "capture of carriers at a defect's level", "host": "zinc-blende GaAs", "formula": "GaAs", "space_group": "F-43m", "defect": "C on a site of As next to Ga on a site of As", "symbol": "C_As–Ga_As", "level": "(0/-1)", "series": ["Capture at the levels of C_As–Ga_As in zinc-blende GaAs", "Capture at the (0/-1) level of C_As in zinc-blende GaAs, alone and with a neighbouring defect", "Capture at the (0/-1) level of Ga_As in zinc-blende GaAs, alone and with a neighbouring defect"], "method": "Every value is calculated by DFT, and not measured, in our plane-wave PAW DFT code. Each is under its method's name: the screened hybrid HSE06; DD-r²SCAN, which is r²SCAN with a share of 1/ε∞ = 0.086 of unscreened exact exchange; the middle-range hybrid HISS; or plain r²SCAN, whose gap is too narrow. The cell has 216 sites, on r²SCAN's lattice, with one mean-value k-point and smooth cutoffs centred on 390 eV (HSE06, DD-r²SCAN, HISS and r²SCAN). The defect's runs and the band edges take large frozen cores for As. Each charge's start came from a search of many sites, shapes and spins in r²SCAN and HSE06, on an earlier build. HSE06 relaxed those starts. To find two states that a downhill path joins, one charge's structure is then given the other charge and relaxed. Each method relaxed both states at those spins, and followed each along the line through the minima, with closed shells kept unpolarised. Lower electronic states were searched for at both minima's structures, and not at the other points. The points take a looser SCF tolerance than the default, which moved a test's energy by under 0.2 meV. Where the carrier leaves its orbital on the defect, the difference of the two curves is extended as a straight line. Levels have Kumagai and Oba's correction (Phys. Rev. B 89, 195205), and count from that method's own band edges. The ions beyond the cell are added, as a second vibration that a point charge displaces, to the relaxation energies, Huang–Rhys factors, light, barriers and cross-sections. Cross-sections follow Alkauskas, Yan and Van de Walle (Phys. Rev. B 90, 075202), on each method's anharmonic curves. All take HSE06's electron–phonon coupling with the bands within 26 meV of the edge, uncorrected for the cell's charge, and a point charge's Sommerfeld factor at HSE06's harmonic mean mass. That analysis is by our own code. There is no spin–orbit coupling, dispersion term, vibrational entropy or narrowing of the gap by vibrations.", "lab_check": {"result": "This kind missed most of the marks that were set before it was compared with measurements. Only its levels passed. The figures are HSE06's, mostly for Si, Ge and GaN, and no gate oxide or silicon nitride was checked.", "levels": "Passed in HSE06 and DD-r²SCAN, and missed in the other two. 55 of 57 were found, and missed by 0.13 eV on average (10% of the gap), and by up to 0.67. DD-r²SCAN's missed by 0.13, HISS's by 0.18 and r²SCAN's by 0.28. Differences within a host missed by 0.14 eV, which is 90% of their mean size, though those over 0.2 eV had the right sign in 93% of pairs. The only three in oxides (Ga₂O₃ and ZnO) were all about 0.4 eV too shallow (34 to 71% of their depth). HSE06's gaps of GaN and AlN are 8% too narrow, and the other hybrids' 5 to 16% too wide. Oxides' gaps may be further off.", "relaxation_energies": "Missed. 20 were too large by 0.17 eV on average (53% of the measured mean), as an offset and not a factor, and the other hybrids' were larger still. In GaN about 0.07 eV of that comes from how the measured ones are defined. Changes within a host were good to 28%, and those over 0.1 eV had the right sign in 96% of pairs. Ten phonon energies were 37% too low, largely as they leave out the ions beyond the cell.", "light": "Missed. All 16 energies were too low, by 0.45 eV on average (17%; DD-r²SCAN's missed by 12% and HISS's by 11%) and by up to 1.3 in ZnO, though changes over 0.2 eV within a host all had the right sign. Ten widths in GaN were within 11% on average, but their order was unreliable.", "cross_sections": "Missed badly. 30 of 44 got a value. The 16 that release under three times their relaxation energy were off by a median factor of 10, and by up to 10⁵. The other 14 were off by a median factor of about 6,000, and by up to 10¹⁰ or more, nearly all too low, as were all 7 at attractive centres.", "barriers": "Missed. The cross-sections' own had a value for only 11, which missed by 0.02 eV on average, or as much as their size. Of the 16 classical barriers on the curves, 8 were under 0.1 eV, and the rest were 0.12 to 2.3 eV. So a high barrier or a small cross-section here doesn't show that the real capture is slow."}, "known_error": "A random sample, of 69 levels of 25 defects, was repeated in HSE06 in a cell about twice as large, at one k-point. In gaps over 2 eV the levels moved by 0.3% of the gap on average, the relaxation energies by 1.5% of their mean and the barriers by 5% of theirs. In narrower gaps those were 1.3%, 7% and 27%, the last mostly in a few cases. Cross-sections typically moved under twofold, but at worst by over 10⁵ (in Ge). By the later, fuller set of those repeats, about one in nine distances between the minima, and one in seven Huang–Rhys factors, moved by 10% or more. Searching 26 crossings in all coordinates changed their barriers by about 20% of their mean, and lowered 5 by over 0.1 eV. In a small cell, VASP's HSE06 repeated 172 sums of the two relaxation energies to 0.3% of their mean in the wider gaps, and to 0.5% in the narrower. In one more it ended in another electronic state, and was 55% higher. A barrier that rests on an extended curve is rough. Searching 61 defects again, with three times the random moves, found a lower state at 7 of their 183 stable charges (4%).", "definitions": "Q is the mass-weighted distance along the straight line from the higher charge's minimum (x = 0) to the lower's (x = 1). A charge's relaxation energy is its energy at the other's structure above its own minimum. Its phonon energy is from the cell's curvature along Q about that minimum, and its Huang–Rhys factor counts the phonons in its relaxation. A barrier on the curves is the least classical energy at which the two states meet, with the carrier at its band's edge. Tunnelling or a crossing off the line can make a real activation energy far lower, and a repulsive centre's field adds to it. Marcus's is (released − λ)²/4λ, for the mean relaxation energy λ, where the two are within twofold. A capture is inverted if it releases more than the final charge's relaxation energy. Light's energies are vertical ones, between the level and that band's edge. They're given where they lie in the gap and both charges keep the carrier on the defect, and don't show that it glows. A width is at half height, for a Gaussian. It takes one vibration along the line for all those in the cell, and so is narrower than they would give wherever soft and stiff ones both take part. A cross-section is for direct capture by many phonons alone, into one final structure, and is the coefficient over √(3kT/m), with the density-of-states mass. It leaves out capture through excited or hydrogen-like states, other vibrations, Auger capture and light, so a real one can be far larger. The carrier is taken to be in its band, though many oxides trap holes by themselves. A host's atom between the sites, with an empty site beside it, has sometimes just swung aside by about 1 Å, with its bonds whole. A small v is a vacancy.", "notes_with_values_in_HSE06_unless_they_name_another_method": ["Some of these results are doubtful; see the notes after them."], "band_gap_eV": {"HSE06": 1.35, "DD-r²SCAN": 1.35, "HISS": 1.72, "r²SCAN": 0.96}, "level_above_valence_band_eV": {"HSE06": 0.37, "DD-r²SCAN": 0.37, "HISS": 0.46, "r²SCAN": 0.23}, "distance_between_the_minima_u½Å": {"HSE06": 2.48, "DD-r²SCAN": 2.3, "HISS": 2.47, "r²SCAN": 2.06}, "longest_move_of_an_atom_Å": {"HSE06": 0.14, "DD-r²SCAN": 0.13, "HISS": 0.14, "r²SCAN": 0.12}, "part_of_each_relaxation_energy_from_ions_beyond_the_cell_eV": 0.01, "states": [{"charge": 0, "net_spin_μB": 1, "structure_in_HSE06": "One C lies on a 4-fold site of As, with 4 Ga at 1.98 to 2.07 Å. One Ga lies on a 4-fold site of As, with 3 Ga at 2.39 to 2.52 Å. Those two atoms are 4.34 Å apart.", "relaxation_is_a_rough_one_from_an_extended_curve_in": "r²SCAN", "relaxation_energy_eV": {"HSE06": 0.17, "DD-r²SCAN": 0.14, "HISS": 0.21, "r²SCAN": 0.11}, "phonon_energy_meV": {"HSE06": 15, "DD-r²SCAN": 15, "HISS": 17, "r²SCAN": 14}, "Huang_Rhys_factor": {"HSE06": 11.0, "DD-r²SCAN": 9.1, "HISS": 12.0, "r²SCAN": 7.3}}, {"charge": -1, "net_spin_μB": 0, "structure_in_HSE06": "One C lies on a 4-fold site of As, with 4 Ga at 1.98 to 2.06 Å. One Ga lies on a 4-fold site of As, with 3 Ga at 2.38 to 2.41 Å. Those two atoms are 4.29 Å apart.", "relaxation_energy_eV": {"HSE06": 0.22, "DD-r²SCAN": 0.2, "HISS": 0.26, "r²SCAN": 0.16}, "phonon_energy_meV": {"HSE06": 17, "DD-r²SCAN": 17, "HISS": 19, "r²SCAN": 17}, "Huang_Rhys_factor": {"HSE06": 12.0, "DD-r²SCAN": 11.0, "HISS": 13.0, "r²SCAN": 8.8}}], "electron_capture": {"reaction": "C_As–Ga_As(0) + e⁻ → C_As–Ga_As(-1)", "centre": "neutral", "energy_released_eV": {"HSE06": 0.98, "DD-r²SCAN": 0.98, "HISS": 1.26, "r²SCAN": 0.73}, "barrier_on_the_curves_eV": {"HSE06": 0.52, "DD-r²SCAN": 0.56, "HISS": 0.83, "r²SCAN": "not found, as too few points count"}, "Marcus's_barrier_eV": {"HSE06": 0.81, "DD-r²SCAN": 0.97, "HISS": 1.12, "r²SCAN": 0.65}, "emitted_light_eV": {"HSE06": 0.76, "DD-r²SCAN": 0.78, "HISS": 1.0, "r²SCAN": 0.57}, "its_width_at_0_K_eV": {"HSE06": 0.15, "DD-r²SCAN": 0.15, "HISS": 0.17, "r²SCAN": 0.14}, "absorbed_light_that_frees_the_carrier_eV": {"HSE06": 1.15, "DD-r²SCAN": 1.12, "HISS": 1.47}, "doubts_on_the_cross_section": "In HSE06 the capture releases over three times its relaxation energy, where one vibration gives far too little, and other routes usually take over. The coupling along the line is very weak, as it is where symmetry forbids it, so other vibrations, or a band just past the edge, may carry the capture. The coupling is that of one of several orbitals of nearly the same energy, so the carrier's own may differ.", "direct_multiphonon_cross_section_at_300_K_cm²": {"HSE06": "under 1e-24", "DD-r²SCAN": "under 1e-24", "HISS": "under 1e-24"}, "in_HSE06": {"coupling_eV_per_u½Å": 0.0001, "coupling_taken_at": "C_As–Ga_As(-1)", "Sommerfeld_factor_at_300_K": 1.0}}, "hole_capture": {"reaction": "C_As–Ga_As(-1) + h⁺ → C_As–Ga_As(0)", "centre": "attractive", "energy_released_eV": {"HSE06": 0.37, "DD-r²SCAN": 0.37, "HISS": 0.46, "r²SCAN": 0.23}, "barrier_rests_on_an_extended_curve_in": "HSE06, DD-r²SCAN, HISS and r²SCAN", "barrier_on_the_curves_eV": {"HSE06": 0.09, "DD-r²SCAN": 0.14, "HISS": 0.1, "r²SCAN": 0.04}, "Marcus's_barrier_eV": {"HSE06": 0.04, "DD-r²SCAN": 0.06, "HISS": 0.06, "r²SCAN": 0.02}, "emitted_light_eV": {"HSE06": 0.2, "DD-r²SCAN": 0.23, "HISS": 0.25}, "its_width_at_0_K_eV": {"HSE06": 0.11, "DD-r²SCAN": 0.1, "HISS": 0.13}, "absorbed_light_that_frees_the_carrier_eV": {"HSE06": 0.59, "DD-r²SCAN": 0.57, "HISS": 0.72, "r²SCAN": 0.39}, "direct_multiphonon_cross_section_at_300_K_cm²": {"HSE06": 3.5e-14, "DD-r²SCAN": 9.3e-15, "HISS": 2e-14}, "its_range_among_the_hybrids_in_decades": 0.6, "in_HSE06": {"coupling_eV_per_u½Å": 0.028, "coupling_taken_at": "C_As–Ga_As(0)", "Sommerfeld_factor_at_300_K": 4.5, "coefficient_at_300_K_cm³_per_s": 5.4e-07, "cross_section_cm²": {"150 K": 1.5e-14, "450 K": 5.1e-14}, "its_activation_energy_near_300_K_eV": 0.03}}, "agreement_between_methods": {"the_level_lies": {"in the gap's lower half": "HSE06, DD-r²SCAN, HISS and r²SCAN"}, "the_lower_barrier_on_the_curves_is": {"the hole's": "HSE06, DD-r²SCAN and HISS"}, "the_electron's_capture_is": {"inverted": "HSE06, DD-r²SCAN, HISS and r²SCAN"}, "the_hole's_capture_is": {"inverted": "HSE06, DD-r²SCAN, HISS and r²SCAN"}, "range_of_λ_among_the_hybrids_as_percent_of_its_mean": 32}, "atoms_in_HSE06": {"orbital_that_takes_the_carrier": "By Löwdin's projections at x = 0.5 and one k-point, which can make like atoms differ, it has 20% on Ga1 (mostly p), 11% on Ga8 (mostly p), 11% on Ga7 (mostly p), 6% on As4 (mostly p) and 6% on As3 (mostly p), and 17% on the half of the atoms that is furthest from the defect.", "bonds_and_near_distances_that_change_most_Å_from_0_to_-1": ["Ga8–Ga1 2.517 → 2.408", "Ga7–Ga1 2.516 → 2.409", "As1–Ga7 2.482 → 2.522", "Ga8–As2 2.481 → 2.521", "As4–Ga10 2.465 → 2.430", "Ga9–As3 2.465 → 2.430"], "columns": "atom | place at x = 0, in Å from the defect's middle | move to x = 1, in Å | moments at x = 0 and 1, in μB | Bader charges likewise", "nearest_atoms": ["C1 | -1.53 -0.02 -1.53 | 0.01 0.01 0.01 | 0.00 0.00 | -1.48 -1.48", "Ga1 | 1.53 0.02 1.53 | -0.03 0.02 -0.03 | 0.22 0.00 | 0.03 0.02", "Ga2 | -0.51 -1.36 -0.51 | 0.01 0.02 0.01 | 0.00 0.00 | 0.89 0.90", "Ga3 | -0.32 1.15 -2.70 | 0.02 0.02 0.02 | 0.00 0.00 | 0.99 0.98", "Ga4 | -2.70 1.15 -0.32 | 0.02 0.02 0.02 | 0.00 0.00 | 0.99 0.98", "Ga5 | -2.72 -1.22 -2.72 | 0.01 0.01 0.01 | 0.00 0.00 | 0.96 0.96", "Ga6 | 2.81 -1.54 2.81 | -0.03 0.04 -0.03 | 0.01 0.00 | 0.55 0.54", "Ga7 | -0.18 1.42 2.72 | 0.01 -0.14 -0.01 | 0.12 0.00 | 0.58 0.53", "Ga8 | 2.72 1.42 -0.18 | -0.01 -0.14 0.01 | 0.13 0.00 | 0.58 0.53", "As1 | 1.35 2.75 4.16 | -0.04 -0.02 -0.01 | 0.03 0.00 | -0.80 -0.80", "As2 | 4.16 2.75 1.35 | -0.01 -0.02 -0.04 | 0.03 0.00 | -0.80 -0.80", "As3 | -1.48 -0.06 4.19 | -0.05 0.01 0.05 | 0.06 0.00 | -0.80 -0.82", "As4 | 4.19 -0.06 -1.48 | 0.05 0.01 -0.05 | 0.06 0.00 | -0.80 -0.82", "Ga9 | -2.90 1.37 5.61 | -0.03 0.00 0.03 | 0.02 0.00 | 0.81 0.81", "Ga10 | 5.61 1.37 -2.90 | 0.03 0.00 -0.03 | 0.02 0.00 | 0.81 0.81"]}, "curves_in_HSE06": {"columns": "x | Q in u½Å | the cell's energy in eV above its own minimum, of C_As–Ga_As(0) | of C_As–Ga_As(-1). Brackets mark a point that the curve leaves out, as one charge's electrons are changing their state there or before it, and a dash one that wasn't obtained.", "points": ["-4.19 | -10.38 | 2.432 | (4.066)", "-3.00 | -7.42 | 1.379 | (2.743)", "-1.93 | -4.78 | 0.592 | 1.584", "-0.94 | -2.32 | 0.142 | 0.729", "0.00 | 0.00 | 0.000 | 0.202", "0.25 | 0.62 | 0.010 | 0.115", "0.50 | 1.24 | 0.040 | 0.052", "0.75 | 1.86 | 0.088 | 0.013", "1.00 | 2.48 | 0.153 | 0.000", "1.82 | 4.51 | (0.461) | 0.145", "2.66 | 6.59 | (0.965) | 0.607", "3.51 | 8.69 | – | 1.401", "4.41 | 10.92 | – | 2.593"]}, "host_crystal": {"primitive_cell_Å": ["2.8340 -2.8341 0.0000", "-2.8340 0.0000 -2.8340", "2.8340 2.8341 0.0000"], "supercell_matrix": [[3, 6, 3], [3, 0, 3], [3, 0, -3]], "nearest_image_Å": 17, "means_over_directions_in_r²SCAN": {"optical_permittivity": 11.67, "static_permittivity": 13.6, "mean_longitudinal_optical_phonon_meV": 36}, "masses_of_one_band_and_valley_in_HSE06": {"electron": {"density_of_states": 0.061, "harmonic_mean": 0.061}, "hole": {"density_of_states": 0.58, "harmonic_mean": 0.13}}}, "notes_on_the_results": {"notes_with_values_in_HSE06_unless_they_name_another_method": ["In r²SCAN an atom ended over 0.25 Å from its start, so the values are for another structure than HSE06's.", "In this host bonds that should be equal can come out slightly unequal. "]}, "run_times": ["HSE06 relaxation and search for lower electronic states in our DFT code, 3 runs (216 atoms): 31 to 41 s each on one H100.", "HSE06 in our DFT code: both charges' relaxations, the points of both curves, and the searches for lower electronic states (216 atoms): 335 s on one H100.", "HSE06 relaxation of the perfect supercell, and band edges in the primitive cell, in our DFT code (216 atoms): 14 s on one H200.", "HSE06 electron–phonon couplings with the band edges in our DFT code (216 atoms): 311 s on one H100.", "DD-r²SCAN in our DFT code: both charges' relaxations, the points of both curves, and the searches for lower electronic states (216 atoms): 398 s on one H100.", "DD-r²SCAN relaxation of the perfect supercell, and band edges in the primitive cell, in our DFT code (216 atoms): 16 s on one H200.", "HISS in our DFT code: both charges' relaxations, the points of both curves, and the searches for lower electronic states (216 atoms): 396 s on one H100.", "HISS relaxation of the perfect supercell, and band edges in the primitive cell, in our DFT code (216 atoms): 31 s on one H200.", "r²SCAN in our DFT code: both charges' relaxations, the points of both curves, and the searches for lower electronic states (216 atoms): 2,688 s on 32 vCPUs (Intel Xeon 6975P-C).", "r²SCAN relaxation of the perfect supercell, and band edges in the primitive cell, in our DFT code (216 atoms): 43 s on 32 vCPUs (Intel Xeon)."]}